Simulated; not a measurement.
{"formula": "Cu2NiSiO5", "space_group": "C2/m", "property": "band gap and magnetic moments under pressure", "method": {"name": "r²SCAN+U (U = 2.4 eV on Ni), from cells of slightly less and more volume with the shape and atoms relaxed, at 0 K", "program": "dft", "known_error": "In our tests of r²SCAN on nine mostly stiff crystals without moments, the gap's dE/d ln V was on average 1.0 eV from the measured one and its dE/dP 7 meV per GPa, though a soft crystal's error per GPa can be many times that, and those tests say nothing of a magnet's slopes."}, "notes": ["The remaining notes are on the crystal's structure and ground state.", "r²SCAN binds monovalent Cu in oxides too weakly against divalent Cu and the metal, by about 0.1 eV for each Cu atom in our test against measurement. So it makes Cu₂O unstable against CuO and Cu, though the real one is stable.", "r²SCAN+U can choose the wrong magnetic order, or give one to a crystal that really has none."], "caution": "Some of these results are doubtful; see the notes after them.", "structure": {"cell": {"a": 9.343, "b": 6.249, "c": 7.91, "beta": 118.78}, "sites": [["Cu", "4e", 0.25, 0.25, 0], ["Cu", "4i", 0.1122, 0, 0.1997], ["Ni", "4h", 0, 0.2624, 0.5], ["Si", "4i", 0.2719, 0, 0.648], ["O", "4i", 0.1048, 0, 0.4335], ["O", "4i", 0.1288, 0, 0.9702], ["O", "4i", 0.4353, 0, 0.6276], ["O", "8j", 0.2433, 0.2174, 0.7447]], "relaxed_in": "r²SCAN+U (U = 2.4 eV on Ni)", "starting_structure": "a calculated one from the Open Quantum Materials Database"}, "values": {"gap_slope_with_pressure_meV_per_GPa": 0.7, "gap_slope_with_log_volume_eV": -0.09, "least_direct_gap_slope_with_log_volume_eV": -0.23, "log_moment_slope_with_log_volume": 0.06, "hydrostatic_bulk_modulus_GPa": 123}, "ground_state": {"method": "r²SCAN+U", "program": "dft", "energy_above_hull_meV_per_atom": 42, "band_gap_eV": 1.15, "magnetic_order": "antiferromagnetic"}, "notes_on_the_results": {"notes": ["With 2% less and more volume (steps of 0.02 in ln V), and the shape and atoms relaxed, in the same magnetic order, the pressure changes by +2.54 and −2.36 GPa, which is a bulk modulus of 123 GPa. Each 1% of volume changes a by 0.42%, b by 0.17% and c by 0.15%, and the angles too.", "The r²SCAN+U gap changes by +1 meV when squeezed and by −2 meV when stretched, so dE/d ln V is −0.09 eV and dE/dP is 0.7 meV per GPa.", "The least direct gap changes by +3 meV when squeezed and by −6 meV when stretched, so its dE/d ln V is −0.23 eV and its dE/dP is 1.8 meV per GPa. The two sides differ, so that slope is rough.", "The integral of the spin density's size, which is 0.42 μB per atom, changes by −0.14% when squeezed and by +0.12% when stretched, so d ln m/d ln V is 0.06.", "A slope of under 1 eV in the volume is within the method's error, so even its sign is unsure.", "The remaining notes are on the crystal's structure and ground state.", "In its magnetic order, a distortion shifts atoms by up to 0.02 Å, which is averaged out in the structure that is given.", "The crystal has moments on Cu, which has no U, and in our tests on such compounds the gap in r²SCAN+U was typically a third of HSE06's."]}, "run_times": {"this_property": ["r²SCAN+U relaxation in a fixed cell, 9 runs (36 atoms, 100 k-points, spin-polarised): from 85 s (3 steps) to 2.6 min (6 steps) on 16 vCPUs (AMD EPYC), summing to 19 min.", "r²SCAN+U single point with band energies, 3 runs (36 atoms, 100 k-points, spin-polarised): from 74 s to 2.8 min (both of those: bands at 40 k-points) on 16 vCPUs, summing to 5.3 min.", "Together these used 6.4 vCPU-hours."]}}